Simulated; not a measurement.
{"formula": "K4Cd2SnGe", "space_group": "Amm2", "property": "relaxed structure and formation energy", "method": {"name": "r²SCAN", "program": "dft", "known_error": "On alloys and other crystals with few anions or none in our tests, it missed measured formation enthalpies by 0.05 eV per atom and volumes by 1.5% on average. Its competing phases and elements may have used any of our builds. Put on one zero, their energies agreed within 0.13 meV per atom in nine of ten, but about one magnetic run in fifty ended in another state."}, "notes": ["A learned potential took the relaxation's first steps, and DFT finished it. No distortion of lower symmetry was looked for, except any that an order of spins or orbitals brings, so the crystal may be unstable against one.", "The values with spin–orbit coupling rest on a further run, with no atom moved. All the others leave it out.", "The hull is built from a list of measured and predicted phases of these elements, in the same method. Most of those were relaxed by a learned potential and then loosely by DFT, which in a few left the potential's cell as it was.", "A label such as K1 counts that element's sites, in the structure's order.", "The formation energy is relative to bcc K, hcp Cd, grey Sn and diamond Ge.", "Our list of phases has no other structure of this formula, so none was compared."], "caution": "Some of these results are doubtful; see the notes after them.", "values": {"formation_energy_eV_per_atom": -0.25, "energy_above_hull_meV_per_atom": 2, "cohesive_energy_eV_per_atom": 1.84, "band_gap_eV": 0.2, "gap_is_direct": false, "least_direct_gap_eV": 0.52, "density_g_per_cm3": 3.32, "volume_Å3_per_atom": 35.78, "magnetic_order": "none", "formation_energy_with_spin_orbit_eV_per_atom": -0.251, "band_gap_with_spin_orbit_eV": 0.2, "least_direct_gap_with_spin_orbit_eV": 0.52, "dimensions_of_bonding": 3, "is_polar": true, "nearest_neighbours_Å": {"Cd–Ge": 2.61, "Cd–Sn": 2.77, "K–K": 3.62, "K–Ge": 3.65}, "neighbours": {"K1": "7 K (5 at 3.62 to 4.04 and 2 at 4.53 Å), 2 Sn at 3.68 and 3.72 Å, 2 Ge at 3.75 Å and 4 Cd (2 at 3.78 and 2 at 4.13 Å)", "K2": "2 Ge at 3.65 Å, 7 K at 3.73 to 4.49 Å, 2 Sn at 3.80 Å and 4 Cd (2 at 3.95 and 2 at 3.97 Å)", "Cd": "1 Ge at 2.61 Å, 1 Sn at 2.77 Å, 2 Cd at 3.09 and 3.28 Å and 8 K at 3.78 to 4.13 Å", "Sn": "2 Cd at 2.77 Å (73° apart) and 8 K (2 at 3.68, 2 at 3.72 and 4 at 3.80 Å)", "Ge": "2 Cd at 2.61 Å (73° apart) and 8 K (4 at 3.65 and 4 at 3.75 Å)"}, "lowest_mixture_of_other_formulas": [{"formula": "K2CdGe", "space_group": "Cmcm", "share_of_atoms": 0.5, "formation_energy_eV_per_atom": -0.211, "structure_is_by_analogy": true}, {"formula": "K2CdSn", "space_group": "Cmcm", "share_of_atoms": 0.5, "formation_energy_eV_per_atom": -0.293, "structure_is_from": "the Materials Project"}], "energy_above_that_mixture_meV_per_atom": 2}, "structure": {"cell": {"a": 6.376, "b": 10.737, "c": 8.363}, "sites": [["K", "4d", 0, 0.1686, 0], ["K", "4e", 0.5, 0.1739, 0.2821], ["Cd", "4c", 0.2574, 0, 0.6558], ["Sn", "2a", 0, 0, 0.3883], ["Ge", "2b", 0.5, 0, 0.9067]], "relaxed_in": "r²SCAN", "before_relaxation": {"source": "a calculated one from the Open Quantum Materials Database", "space_group": "Amm2", "cell": {"a": 6.432, "b": 10.778, "c": 8.346}, "sites": [["K", "4d", 0, 0.1703, 0], ["K", "4e", 0.5, 0.1747, 0.2871], ["Cd", "4c", 0.2566, 0, 0.6556], ["Sn", "2a", 0, 0, 0.3819], ["Ge", "2b", 0.5, 0, 0.9121]]}}, "notes_on_the_results": {"notes": ["With a gap as narrow as this crystal's, r²SCAN can put the wrong valley lowest, as it does in Ge.", "No moments survive from a start with parallel spins.", "The band gap is indirect, from the zone-boundary point k = (0, 1, 0) to Γ. The least direct gap lies at the zone-boundary point k = (0, 1, 0). Here k is in the reciprocal axes of the conventional cell.", "In r²SCAN, a gap as narrow as this crystal's is often half the real one, or less."]}, "run_times": {"relaxation_and_ground_state": ["The learned potential PET-MAD, first guess at the structure, which DFT may not use (8 atoms): 15 s on 4 vCPUs (AMD EPYC).", "r²SCAN single point, 5 runs (8 atoms): from 7 s (36 k-points) to 35 s (192 k-points) on 4 vCPUs, summing to 88 s.", "r²SCAN relaxation (8 atoms, 72 k-points, 6 steps): 43 s on 4 vCPUs (Intel Xeon).", "r²SCAN relaxation (8 atoms, 144 k-points, 4 steps): 22 s on 16 vCPUs (Intel Xeon).", "r²SCAN single point with band energies (8 atoms, 105 k-points, bands at 96 k-points): 17 s on 16 vCPUs (Intel Xeon).", "r²SCAN single point with band energies (8 atoms, 105 k-points, bands at 8 k-points): 24 s on 4 vCPUs (Intel Xeon).", "r²SCAN+SOC single point with band energies (8 atoms, 36 k-points, bands at 11 k-points): 8 s on 16 vCPUs (Intel Xeon).", "Together these used 24 vCPU-minutes."]}}